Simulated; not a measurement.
{"formula": "FeSn2F11", "space_group": "Ibam", "property": "refractive index and optical absorption", "method": {"name": "r²SCAN+U by independent particles, moved to HSE06's gap, without excitons, local fields, phonons or spin–orbit coupling", "program": "dft", "known_error": "We have no test on magnets, and in our tests on 54 other crystals with direct gaps over 1.2 eV, it missed the refractive index measured below the gap by 3% on average."}, "notes": ["In a magnet one shift for all transitions is crude, and those within an ion's own shell, which colour many such crystals, are missing.", "The onsets share the error of HSE06's gap. In our tests on 44 magnetic insulators of 3d metals, HSE06 missed the measured gap, mostly an edge of absorption, by 0.7 eV on average, and was usually too wide.", "Coordinates of k are in the reciprocal axes of the conventional cell.", "The remaining notes are on the crystal's structure and ground state.", "In our tests on five chlorides and bromides, the gap in r²SCAN with a U was up to 1.5 eV too narrow. We have tested no fluoride, whose gap may be several eV too narrow.", "r²SCAN+U can choose the wrong magnetic order, or give one to a crystal that really has none."], "structure": {"cell": {"a": 7.634, "b": 9.463, "c": 10.013}, "sites": [["Fe", "4a", 0, 0, 0.25], ["Sn", "8j", 0.1278, 0.3105, 0], ["F", "4d", 0.5, 0, 0], ["F", "8j", 0.136, 0.7133, 0], ["F", "16k", 0.0819, 0.143, 0.1303], ["F", "16k", 0.2366, 0.4026, 0.1539]], "relaxed_in": "r²SCAN+U (U = 2.5 eV on Fe)", "starting_structure": "a calculated one from the Alexandria database"}, "values": {"refractive_index_at_long_wavelengths": 1.53, "electronic_permittivity": 2.35, "refractive_index_at_589_nm": 1.55, "refractive_index_at_589_nm_by_polarisation": {"along a": 1.53, "along b": 1.57, "along c": 1.54}, "birefringence_at_long_wavelengths": 0.034, "birefringence_at_589_nm": 0.038, "abbe_number": 43, "onset_of_direct_absorption_at_1_per_μm_eV": 4.7, "onset_above_band_gap_eV": 0.04, "onset_of_direct_absorption_at_10_per_μm_eV": 5.51, "direct_absorption_at_589_nm_per_μm": 0, "efficiency_of_an_ideal_solar_cell_0.5_μm_thick_by_direct_absorption_percent": 0.0}, "ground_state": {"method": "r²SCAN+U", "program": "dft", "energy_above_hull_meV_per_atom": 99, "magnetic_order": "antiferromagnetic"}, "notes_on_the_results": {"notes": ["Every transition is moved up by 1.54 eV, which makes the least direct gap 4.67 eV, as in HSE06. That is also its band gap, to within 0.02 eV.", "The transition across r²SCAN+U's least direct gap, at a point near k = (0.74, 0, 0), is weak: its Kane energy 2|p|²/m is 0.02 eV, as a mean over polarisations (0.00 along a, 0.05 along b and 0.00 along c). No transition at that point up to 3.0 eV higher has a mean Kane energy of 1 eV.", "Some polarisation reaches 1 per μm at 4.67 eV, and at 4.77 eV all of them do, a spread of 0.10 eV. By axis, it is first reached at 4.77 eV along a, 4.67 eV along b and 4.74 eV along c.", "Up to 12 eV, the mean ε₂, smoothed by 0.1 eV, has peaks of 1.2 at 6.0 eV, 1.2 at 7.7 eV and 1.1 at 9.4 eV."]}, "run_times": {"this_property": ["HSE06 single point with band energies (28 atoms, 16 k-points, bands at 4 k-points, spin-polarised): 75 s on 16 vCPUs (AMD EPYC).", "r²SCAN+U single point with independent-particle optics (28 atoms, 108 k-points, 54-point k-mesh for the optics, 211 bands, k·p interpolation between the k-points, spin-polarised): 1.7 min on 16 vCPUs (AMD EPYC).", "r²SCAN+U single point with independent-particle optics (28 atoms, 108 k-points, 1 k-point for the optics, 53 empty bands, spin-polarised): 87 s on 16 vCPUs (AMD EPYC).", "Together these used 70 vCPU-minutes."]}}